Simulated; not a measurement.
{"formula": "Li3Cr2PuSe6", "space_group": "C2/m", "property": "relaxed structure and formation energy", "method": {"name": "r²SCAN", "program": "dft", "known_error": "On compounds of Pa to Cm in our tests, with or without rVV10, it missed over 50 measured formation enthalpies by 0.07 to 0.08 eV per atom and 147 volumes by 2.2% on average."}, "notes": ["A learned potential took the relaxation's first steps, and DFT finished it. No distortion of lower symmetry was looked for, except any that an order of spins or orbitals brings, so the crystal may be unstable against one.", "The values with spin–orbit coupling rest on a further run, with no atom moved and the spins started along c. All the others leave it out. With Pa to Cm we haven't tested the coupling's effect on the formation energy against measurement, and it can differ much between functionals and between programs.", "The hull is built from a list of measured and predicted phases of these elements, in the same method. Most of those were relaxed by a learned potential and then loosely by DFT, which in a few left the potential's cell as it was.", "In our tests the cohesive energies of 22 transition metals missed by 0.4 eV per atom on average, and a compound carries its elements' errors in proportion.", "In our tests the cohesive energies of Th to Cm missed by up to 1 eV per atom.", "The density takes Pu's mass number as 244.", "A label such as Li1 counts that element's sites, in the structure's order.", "Our list of phases has no other structure of this formula, so none was compared.", "A partly filled 5f shell has several states in r²SCAN, and a calculation can end in one that is up to 0.1 eV per atom above the lowest, with another gap and another ranking of the magnetic orders.", "The moments on plutonium are the spins alone, without the orbital moment, which opposes the spin and is usually as large or larger. The real moments on plutonium, and their order, may be quite different, or they may vanish. With five 5f electrons plutonium's real moment is about 1 μB at most, and with six it is zero, so a larger spin here doesn't mean a larger real moment.", "Plutonium has no stable isotope, so this crystal is radioactive.", "With spin–orbit coupling a gap in r²SCAN is usually too narrow, so it needn't be nearer the real one than the gap without.", "r²SCAN can choose the wrong magnetic order, or give one to a crystal that really has none."], "structure": {"cell": {"a": 6.604, "b": 11.471, "c": 6.805, "beta": 109.05}, "sites": [["Li", "2a", 0, 0, 0], ["Li", "4g", 0, 0.3355, 0], ["Cr", "4h", 0, 0.1669, 0.5], ["Pu", "2d", 0, 0.5, 0.5], ["Se", "4i", 0.2147, 0, 0.7402], ["Se", "8j", 0.239, 0.183, 0.2652]], "relaxed_in": "r²SCAN", "before_relaxation": {"source": "a calculated one from the Alexandria database", "space_group": "C2/m", "cell": {"a": 6.597, "b": 11.429, "c": 6.79, "beta": 109.06}, "sites": [["Li", "2a", 0, 0, 0], ["Li", "4g", 0, 0.3389, 0], ["Cr", "4h", 0, 0.167, 0.5], ["Pu", "2d", 0, 0.5, 0.5], ["Se", "4i", 0.213, 0, 0.7371], ["Se", "8j", 0.238, 0.1839, 0.2652]]}}, "values": {"formation_energy_eV_per_atom": -1.298, "energy_above_hull_meV_per_atom": 34, "cohesive_energy_eV_per_atom": 3.81, "band_gap_eV": 0.22, "gap_is_direct": false, "least_direct_gap_eV": 0.39, "density_g_per_cm3": 5.74, "volume_Å3_per_atom": 20.3, "magnetic_order": "ferromagnetic", "kind_of_order_is_decided_in_this_method": true, "net_moment_μB_per_formula_unit": 11.0, "formation_energy_with_spin_orbit_eV_per_atom": -1.289, "band_gap_with_spin_orbit_eV": 0.0, "dimensions_of_bonding": 3, "is_polar": false, "nearest_neighbours_Å": {"Cr–Se": 2.59, "Li–Se": 2.6, "Pu–Se": 2.85}, "neighbours": {"Li1": "6 Se (2 at 2.60 and 4 at 2.88 Å) [LiSe₆ octahedron, uneven bonds, angles 83 to 97°]", "Li2": "6 Se (2 at 2.64, 2 at 2.84 and 2 at 2.88 Å) [LiSe₆ octahedron, angles 82 to 97°]", "Cr": "6 Se (4 at 2.59 and 2 at 2.61 Å) [CrSe₆ octahedron, angles 85 to 97°]", "Pu": "6 Se (4 at 2.85 and 2 at 2.87 Å) [PuSe₆ octahedron, angles 85 to 95°]", "Se1": "3 Li (1 at 2.60 and 2 at 2.84 Å), 2 Cr at 2.61 Å and 1 Pu at 2.87 Å", "Se2": "2 Cr at 2.59 Å, 3 Li (1 at 2.64 and 2 at 2.88 Å) and 1 Pu at 2.85 Å"}, "shortest_distances_of_other_pairs_Å": {"Li–Li": 3.77, "Cr–Cr": 3.81, "Cr–Pu": 3.82, "Li–Pu": 3.89, "Li–Cr": 3.89}, "lowest_mixture_of_other_formulas": [{"formula": "LiCrSe2", "space_group": "P-3m1", "share_of_atoms": 0.667, "formation_energy_eV_per_atom": -1.118, "structure_is_by_analogy": true}, {"formula": "Pu2Se3", "space_group": "Pnma", "share_of_atoms": 0.208, "formation_energy_eV_per_atom": -1.955, "structure_is_from": "the Materials Project"}, {"formula": "Li2Se", "space_group": "Fm-3m", "share_of_atoms": 0.125, "formation_energy_eV_per_atom": -1.429, "structure_is_from": "the Materials Project"}], "energy_above_that_mixture_meV_per_atom": 34}, "notes_on_the_results": {"notes": ["Through its 6 Se, each Li shares edges with 6 Li, 4 Cr and 2 Pu, and corners with 4 Cr and 2 Pu. Through its 6 Se, Cr shares edges with 6 Li, 3 Cr and 3 Pu, and corners with 6 Li. Through its 6 Se, Pu shares edges with 6 Li and 6 Cr, and corners with 6 Li.", "The formation energy is relative to bcc Li, antiferromagnetic bcc Cr, distorted δ-Pu (not its usual form, antiferromagnetic in r²SCAN, unlike the real metal) and trigonal Se.", "The band gap is indirect, from Γ to the zone-boundary point k = (0, 1, 0.5). Both edges of the gap belong to the majority spin. The least direct gap within one spin lies at the zone-boundary point k = (0, 1, 0.5). r²SCAN puts the filled 5f levels of plutonium too high and the empty ones too low, so the real gap may be much wider than r²SCAN's. Here k is in the reciprocal axes of the conventional cell.", "With spin–orbit coupling any gap is at most 0.05 eV."]}, "run_times": {"relaxation_and_ground_state": ["The learned potential PET-OMat, first guess at the structure, which DFT may not use (12 atoms): 12 s on 4 vCPUs (AMD EPYC).", "r²SCAN single point (12 atoms, 36 k-points, spin-polarised): 91 s on 4 vCPUs (Intel Xeon).", "r²SCAN single point, 26 runs (spin-polarised): from 12 s (12 atoms, 96 k-points, light settings) to 9.5 min (24 atoms, 64 k-points, light settings) on 16 vCPUs (Intel Xeon), summing to 64 min.", "r²SCAN relaxation (12 atoms, 84 k-points, spin-polarised, 7 steps): 3.0 min on 16 vCPUs (Intel Xeon).", "r²SCAN single point with band energies, 2 runs (12 atoms, 192 k-points, spin-polarised): 97 s (bands at 150 k-points) and 1.8 min (bands at 10 k-points) on 16 vCPUs (Intel Xeon).", "r²SCAN single point with band energies (12 atoms, 60 k-points, bands at 14 k-points, spin-polarised): 2.7 min on 4 vCPUs (Intel Xeon).", "r²SCAN+SOC single point with band energies, 2 runs (12 atoms, 60 k-points): 4.7 min (bands at 14 k-points) and 7.3 min (with a search for the band edges over many further k-points) on 16 vCPUs (Intel Xeon).", "Together these used 22 vCPU-hours."]}}